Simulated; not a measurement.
{"formula": "YAlO3", "space_group": "Pnma", "property": "relaxed structure and ground state", "method": {"name": "r²SCAN0", "program": "dft", "in_general": "The crystal is relaxed with density functional theory in a plane-wave PAW code, using r²SCAN0, a hybrid of r²SCAN with a quarter of exact exchange, with spin. DFT starts from a learned potential's guess (PET-MAD or PET-OMat) where that lies near the starting structure, and from the starting structure too where the guess goes far. A few collinear magnetic orders are tried wherever a moment survives, and the relaxation keeps the starting symmetry unless such an order lowers it. All this is at 0 K, for perfectly ordered crystals, without zero-point energy, spin–orbit coupling, a Hubbard U or long-range dispersion forces. Here r²SCAN relaxes each crystal first and searches its magnetic orders. r²SCAN0 then relaxes it again on a coarser k-mesh, and its energy is corrected to the usual mesh by the change that r²SCAN shows between the two. In HSE06, where we tested it, that leaves an error of about 2 meV per atom in an insulator, and up to 20 in a metal. Where both functionals give a crystal no moments and a gap of over 0.15 eV, and r²SCAN shows that the coarser mesh displaces its structure, that is corrected in the same way."}, "values": {"volume_Å3_per_atom": 10.0, "density_g_per_cm3": 5.44, "formation_energy_eV_per_atom": -3.711, "band_gap_eV": 8.6, "least_direct_gap_eV": 8.6, "magnetic_order": "none"}, "structure": {"cell": {"a": 5.295, "b": 7.332, "c": 5.152}, "sites": [["Y", "4c", 0.0526, 0.25, 0.4882], ["Al", "4a", 0, 0, 0], ["O", "4c", 0.4789, 0.25, 0.5826], ["O", "8d", 0.2068, 0.5436, 0.7064]], "relaxed_in": "r²SCAN0", "starting_structure": "a calculated one from the Materials Project", "before_relaxation": {"space_group": "Pnma", "cell": {"a": 5.317, "b": 7.372, "c": 5.176}, "sites": [["Y", "4c", 0.0523, 0.25, 0.4881], ["Al", "4a", 0, 0, 0], ["O", "4c", 0.4787, 0.25, 0.5832], ["O", "8d", 0.2066, 0.5439, 0.7063]]}}, "notes_on_the_results": {"notes": ["Relaxed YAlO₃: space group Pnma, 20 atoms in the primitive cell, 10.00 Å³ per atom, 5.44 g/cm³", "Neighbours: Y has 8 O at 2.25 to 2.56 Å [1 more O at 2.97 Å]. Al has 6 O (2 at 1.88, 2 at 1.89 and 2 at 1.91 Å) [AlO₆ octahedron]. O1 has 2 Al at 1.88 Å (153° apart) and 2 Y at 2.25 and 2.31 Å. O2 has 2 Al at 1.89 and 1.91 Å (152° apart) and 3 Y (1 at 2.28, 1 at 2.45 and 1 at 2.56 Å). The shortest Y–Al distance is 3.00 Å, Y–Y 3.61 Å and Al–Al 3.67 Å.", "Formation energy: −3.711 eV per atom, from hcp Y (space group P6_3/mmc, antiferromagnetic in the lowest state that our search found in r²SCAN0, unlike the real metal), fcc Al (space group Fm-3m) and O₂ molecules.", "Magnetism: no moments.", "r²SCAN had relaxed the crystal to 10.18 Å³ per atom.", "Band gap (r²SCAN0): 8.60 eV, direct, at Γ. On this structure r²SCAN's gap is 6.30 eV, and direct."]}, "run_times": {"this_calculation": ["r²SCAN single point, 4 runs (20 atoms): from 4 s (3×3×3 k-mesh) to 16 s (200 k-points) on 4 vCPUs, summing to 38 s.", "r²SCAN relaxation (20 atoms, 54 k-points, 5 steps): 21 s on 4 vCPUs (Intel Xeon Platinum 8259CL).", "r²SCAN0 relaxation (20 atoms, 3×3×3 k-mesh, 5 steps): 24 s on 16 vCPUs (AMD EPYC).", "r²SCAN single point with band energies (20 atoms, 54 k-points, bands at 81 k-points): 5 s on 16 vCPUs (Intel Xeon).", "r²SCAN single point with band energies (20 atoms, 54 k-points, bands at 5 k-points): 5 s on 4 vCPUs (AMD EPYC).", "r²SCAN0 single point with band energies (20 atoms, 36 k-points, bands at 3 k-points): 16 s on 16 vCPUs (Intel Xeon).", "Together these used 16 vCPU-minutes."]}}